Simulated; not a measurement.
{"formula": "Ti2NiIr2AgAl2", "space_group": "P-4m2", "property": "Bader charges", "method": {"name": "r²SCAN, with Bader's analysis of the density", "program": "our DFT code", "known_error": "In our tests on over 100 crystals, our DFT code's and VASP's mean charges of an element differed by 0.01 e in the median, and by about 0.3 e at most, in perchlorates, where our DFT code's match a calculation with all the electrons."}, "notes": ["Sites are numbered by element in the order of the structure's list, and are given only where an element's atoms differ by 0.05 e or more.", "A Bader charge is not an oxidation state: in a salt it's usually smaller, and in an alloy it also counts how the atoms share the space.", "Our own script averages the atoms' charges, and gives any maximum of the density on a bond between two like atoms of a non-metal or metalloid to those atoms.", "Electrons between the atoms, as in an electride, count as an atom's unless the density has a maximum there.", "The values leave out spin–orbit coupling.", "The remaining notes are on the crystal's structure and ground state.", "r²SCAN can give a metal moments that are too large, or that the real one lacks, and can choose the wrong order."], "structure": {"cell": {"a": 4.309, "c": 6.198}, "sites": [["Ti", "2g", 0, 0.5, 0.2399], ["Ni", "1a", 0, 0, 0], ["Ir", "1b", 0.5, 0.5, 0], ["Ir", "1d", 0, 0, 0.5], ["Ag", "1c", 0.5, 0.5, 0.5], ["Al", "2g", 0, 0.5, 0.757]], "relaxed_in": "r²SCAN", "starting_structure": "a calculated one from the Open Quantum Materials Database"}, "values": {"mean_charges_e": {"Ti": 1.51, "Ni": -0.61, "Ir": -2.69, "Ag": -0.74, "Al": 1.86}, "charges_of_unlike_sites_e": {"Ir1": -2.81, "Ir2": -2.56}, "mean_basin_volumes_Å3": {"Ti": 9.2, "Ni": 14.5, "Ir": 26.1, "Ag": 17.5, "Al": 6.3}}, "ground_state": {"method": "r²SCAN", "program": "our DFT code", "energy_above_hull_meV_per_atom": 104, "magnetic_order": "antiferromagnetic"}, "run_times": {"this_property": ["Our DFT code, r²SCAN single point with Bader charges (16 atoms, 384 k-points, spin-polarised): 95 s on 16 vCPUs (AMD EPYC)."]}}